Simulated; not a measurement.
{"formula": "Cs2CdGe", "space_group": "Cmcm", "property": "Bader charges", "method": {"name": "r²SCAN, with Bader's analysis of the density", "program": "our DFT code", "known_error": "In our tests on over 100 crystals, our DFT code's and VASP's mean charges of an element differed by 0.01 e in the median, and by about 0.3 e at most, in perchlorates, where our DFT code's match a calculation with all the electrons."}, "notes": ["A Bader charge is not an oxidation state: in a salt it's usually smaller, and in an alloy it also counts how the atoms share the space.", "Our own script averages the atoms' charges, and gives any maximum of the density on a bond between two like atoms of a non-metal or metalloid to those atoms."], "caution": "The crystal's structure or ground state is in some doubt; see the notes after the results.", "structure": {"cell": {"a": 11.705, "b": 8.411, "c": 6.765}, "sites": [["Cs", "8g", 0.1679, 0.3577, 0.25], ["Cd", "4a", 0, 0, 0], ["Ge", "4c", 0, 0.7651, 0.25]], "relaxed_in": "r²SCAN", "starting_structure": "a calculated one from the Alexandria database"}, "values": {"mean_charges_e": {"Cs": 0.67, "Cd": -0.23, "Ge": -1.1}, "mean_basin_volumes_Å3": {"Cs": 42.6, "Cd": 36.5, "Ge": 44.8}}, "ground_state": {"method": "r²SCAN", "program": "our DFT code", "energy_above_hull_meV_per_atom": 0, "magnetic_order": "none"}, "notes_on_the_results": {"notes": ["The remaining notes are on the crystal's structure and ground state.", "In r²SCAN, a gap as narrow as this crystal's is often half the real one, or less."]}, "run_times": {"this_property": ["Our DFT code, r²SCAN single point with Bader charges (8 atoms, 144 k-points): 49 s on 4 vCPUs (Intel Xeon)."]}}